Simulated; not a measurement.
{"material": "amorphous SiO₂/largely crystalline HfO₂ with an oxide layer of 50% Nd and 50% Sc", "family": "dipole layers between amorphous silica and largely crystalline hafnia", "design": {"dopant": "Sc", "codopant": "Nd", "share": 50}, "added_cations_1e14_per_cm2": {"Nd": 3.63, "Sc": 3.63}, "method": "Learned potentials made this structure. NEP89 quenched the two films, and PET-MAD relaxed them, and then, with every mass set to 25 u, melted the middle of the stack at 5000 K, held it at 3200 K for 4.5 ps, cooled it to 1400 K in 9 ps and then to 100 K, and relaxed it. r²SCAN in our DFT code at 500 eV (PAW, Γ point, dipole correction) then relaxed it for up to 12 steps, towards 0.12 eV/Å. Atoms tagged 0 stayed where the potentials put them, and those tagged 2 moved as one body. The undoped stacks' and crystalline oxides' values were calculated beforehand in our DFT code, with the same PAW files. A threshold shift is the vacuum step of a blank, which is the same stack with a layer of HfO₂, less this stack's. The learned potential is poor for open 4f shells, so it melted La in place of Nd, and only the DFT relaxation tells the two apart. There Nd is trivalent, with its 4f electrons held in the core, so their levels are left out of the gap.", "check_against_measurements": "This method missed its check: for six elements, differences between mean shifts were 0.32 V off, where 0.25 was allowed and predicting no change gives 0.44. That supports a large change's direction, and not its size. The other quantities are unchecked. No measured shift was compared for Nd. Measured with Sc alone, in other stacks: −0.05 V for a whole film of its oxide, with fixed charge taken out (Adachi et al., ECS Transactions 11(4), 157, 2007).", "limits": "There is no silicon channel, gate metal or fixed charge, and the layer was put at the interface by hand. The potentials have no explicit long-range electrostatics. PET-MAD's energies favour large dipoles more than r²SCAN's do, so it probably exaggerates differences between layers. The slab's free faces can set its gap. The melt's height is fixed by an assumed volume for each oxide, which the added thickness mostly repeats.", "note": "This is one small glass. Its step scatters from glass to glass by 0.6 to 1.2 V, depending on the layer, so only the mean of many is a prediction. A state's shares are as our DFT code divides it among the atoms, and another division would give other shares.", "caution": "Some of these results are doubtful; see the notes after them.", "zero_of_the_shifts": "The blank only adds HfO₂ to HfO₂, which should shift nothing, yet its vacuum step lies 0.26 ± 0.05 V from that of the stack with no layer, for an unknown cause. So the zero of these shifts is unsure by about that much, and those from the blank were mostly more negative than the measured ones.", "threshold_shift_of_all_cells_V": {"mean": -0.433, "standard_error": 0.063, "cells": 128, "mean_from_the_stack_with_no_layer": -0.168}, "r2SCAN": {"vacuum_step_hafnia_less_silica_eV": -2.475, "slab_gap_eV": 3.263, "highest_filled_state_shares": {"O": 0.95, "Si": 0.03, "Hf": 0.0, "Nd": 0.01, "Sc": 0.02}, "lowest_empty_state_shares": {"O": 0.39, "Si": 0.0, "Hf": 0.61, "Nd": 0.0, "Sc": 0.0}, "threshold_shift_V": 0.853, "largest_force_left_eV_per_angstrom": 0.083, "dopants": {"Nd": {"effective_coordination_number": 5.04, "oxygen_bond_angstrom": 2.383, "share_of_its_oxygens_on_Si": 0.38, "share_of_its_oxygens_on_Hf": 0.67}, "Sc": {"effective_coordination_number": 4.75, "oxygen_bond_angstrom": 2.051, "share_of_its_oxygens_on_Si": 0.82, "share_of_its_oxygens_on_Hf": 0.18}}, "Si_O_Si_bridges": 37, "oxygens_on_one_Si": 22, "O_O_bonds": 0}, "structure_from_the_learned_potentials": {"cell_angstrom": [10.5, 10.5, 29.0], "elements": "O Si O Si O O O Si Si Si Si O O O O O O O Si O O O O O O O O Si Si O O O Si Si Si Si O O O O O Si O Si Si O O Si O O O Si Si Si O O Si O O O O O O O O O O Si Si O O Si O O O O Hf O Hf O Hf O O O O O O O Hf O O O O Hf O Hf Hf Hf Hf Hf O O O O O O O O Hf Hf O O O O O O O O Hf Hf O O Hf O Hf O O Hf O Hf O Hf O O Hf O Hf O Hf Hf O Hf O O O Nd O Nd O O O O O O Sc Nd Nd O Sc Sc O O O Sc", "tags": "11100011011101111000110011011101001011001111000111100000000100000100000112211211111112122112122122112222121111211122211212222222211211212212112211111111111111111111", "positions_angstrom": [[5.936, 0.926, 14.689], [4.073, 3.722, 13.3], [6.924, 2.455, 10.166], [8.991, 2.382, 6.372], [5.299, 9.043, 7.271], [9.316, 6.219, 5.286], [1.036, 8.596, 12.195], [1.05, 8.444, 10.594], [4.609, 7.704, 7.854], [0.761, 5.42, 10.211], [2.716, 1.102, 12.313], [0.21, 2.116, 14.458], [9.418, 9.768, 7.633], [1.819, 9.66, 9.816], [7.208, 5.494, 9.883], [1.416, 6.92, 10.098], [4.085, 5.341, 9.7], [3.86, 3.095, 8.159], [1.38, 1.75, 6.731], [6.755, 5.609, 5.278], [2.899, 2.498, 13.214], [4.745, 7.759, 9.471], [10.026, 8.776, 5.285], [5.055, 3.831, 6.019], [7.029, 2.486, 12.868], [7.421, 2.878, 15.605], [8.08, 2.36, 7.726], [4.443, 6.641, 10.662], [9.658, 5.413, 12.712], [8.254, 4.806, 12.321], [10.437, 7.407, 7.483], [1.202, 0.692, 12.604], [5.292, 5.45, 5.952], [2.692, 6.386, 6.303], [2.501, 0.585, 9.374], [8.342, 5.941, 8.911], [3.399, 7.299, 11.695], [9.805, 5.556, 9.528], [0.071, 2.704, 6.644], [8.96, 0.892, 5.667], [1.766, 4.301, 9.602], [0.07, 0.647, 13.792], [4.752, 3.87, 11.906], [7.564, 7.898, 15.46], [9.948, 10.167, 6.135], [8.339, 5.241, 7.471], [8.464, 3.611, 5.453], [7.622, 1.493, 9.044], [10.322, 5.078, 14.168], [9.162, 0.307, 13.115], [3.727, 10.416, 12.818], [4.161, 2.634, 6.637], [5.199, 0.071, 7.786], [8.218, 5.172, 5.852], [0.951, 0.298, 6.132], [2.693, 2.35, 5.965], [10.4, 7.28, 5.852], [2.547, 5.174, 7.396], [3.906, 0.121, 8.764], [10.026, 8.618, 10.016], [8.208, 7.57, 8.752], [5.4, 6.366, 7.319], [3.919, 6.022, 5.268], [6.625, 0.3, 8.493], [1.715, 1.569, 8.294], [2.808, 1.426, 10.734], [4.995, 1.237, 6.66], [9.597, 8.398, 8.483], [3.162, 4.442, 8.724], [3.12, 7.67, 7.197], [1.366, 6.71, 5.451], [6.487, 2.442, 14.382], [5.14, 3.428, 14.501], [1.816, 9.724, 23.727], [1.816, 6.227, 23.732], [10.354, 6.22, 20.058], [4.134, 4.612, 19.63], [1.814, 2.724, 23.728], [5.663, 9.778, 13.709], [1.836, 3.695, 16.146], [4.201, 0.851, 19.486], [2.748, 6.426, 19.963], [0.016, 4.523, 18.026], [5.388, 6.238, 20.025], [2.39, 4.306, 18.803], [4.221, 4.477, 21.718], [5.405, 9.605, 20.085], [9.47, 4.482, 21.717], [2.966, 7.975, 23.303], [2.97, 9.674, 19.068], [0.167, 7.834, 18.072], [9.474, 7.974, 21.718], [7.059, 8.252, 13.943], [2.963, 0.975, 23.3], [6.741, 0.977, 21.914], [1.329, 6.105, 18.538], [0.38, 9.725, 22.198], [5.631, 6.226, 22.202], [6.631, 9.478, 18.24], [9.461, 8.176, 19.602], [9.467, 0.981, 21.715], [1.496, 4.477, 21.913], [9.507, 9.729, 23.666], [9.505, 2.729, 23.668], [8.369, 2.445, 19.219], [9.508, 6.226, 23.674], [5.038, 4.816, 17.798], [6.568, 9.921, 11.947], [3.94, 8.019, 19.579], [9.326, 4.236, 19.586], [6.745, 4.478, 21.912], [5.07, 2.786, 19.974], [8.394, 10.03, 19.061], [5.654, 0.734, 18.094], [4.217, 0.976, 21.718], [7.068, 6.226, 23.731], [4.258, 9.727, 23.676], [2.987, 1.754, 18.241], [1.269, 3.762, 14.314], [8.212, 0.977, 23.3], [0.499, 9.963, 14.856], [4.258, 6.224, 23.671], [8.217, 7.976, 23.302], [1.5, 7.976, 21.912], [2.963, 4.474, 23.302], [7.064, 2.728, 23.729], [6.748, 7.975, 21.914], [5.627, 2.728, 22.202], [7.066, 9.725, 23.728], [9.733, 0.973, 19.528], [0.203, 9.722, 20.122], [5.628, 9.725, 22.203], [7.668, 7.666, 18.912], [7.718, 4.872, 18.634], [0.378, 2.727, 22.199], [0.3, 1.048, 17.83], [8.215, 4.477, 23.301], [1.492, 0.976, 21.911], [1.372, 2.82, 17.854], [0.38, 6.227, 22.202], [0.315, 2.73, 20.029], [6.452, 6.286, 18.083], [4.222, 7.982, 21.721], [4.254, 2.726, 23.67], [9.149, 7.693, 15.495], [1.457, 9.404, 17.044], [6.691, 6.63, 16.101], [7.523, 7.717, 11.474], [0.447, 4.943, 11.754], [9.471, 7.032, 12.625], [1.86, 7.575, 14.708], [4.394, 8.404, 14.479], [5.723, 6.408, 11.626], [7.123, 9.202, 16.363], [7.872, 0.986, 11.752], [3.866, 6.476, 15.582], [6.63, 2.853, 17.639], [2.625, 7.208, 17.439], [6.646, 4.12, 11.31], [0.004, 8.019, 14.103], [5.179, 7.975, 17.984], [3.064, 4.862, 13.904], [8.714, 0.754, 9.974], [2.842, 8.461, 13.109]]}, "structure_after_r2SCAN": {"cell_angstrom": [10.5, 10.5, 29.0], "elements": "O Si O Si O O O Si Si Si Si O O O O O O O Si O O O O O O O O Si Si O O O Si Si Si Si O O O O O Si O Si Si O O Si O O O Si Si Si O O Si O O O O O O O O O O Si Si O O Si O O O O Hf O Hf O Hf O O O O O O O Hf O O O O Hf O Hf Hf Hf Hf Hf O O O O O O O O Hf Hf O O O O O O O O Hf Hf O O Hf O Hf O O Hf O Hf O Hf O O Hf O Hf O Hf Hf O Hf O O O Nd O Nd O O O O O O Sc Nd Nd O Sc Sc O O O Sc", "tags": "11100011011101111000110011011101001011001111000111100000000100000100000112211211111112122112122122112222121111211122211212222222211211212212112211111111111111111111", "positions_angstrom": [[5.983, 0.869, 14.542], [4.068, 3.713, 13.348], [6.904, 2.456, 10.146], [8.991, 2.382, 6.372], [5.299, 9.043, 7.271], [9.316, 6.219, 5.286], [0.993, 8.6, 12.161], [1.045, 8.449, 10.563], [4.609, 7.704, 7.854], [0.757, 5.416, 10.203], [2.721, 1.146, 12.259], [0.06, 2.245, 14.11], [9.418, 9.768, 7.633], [1.832, 9.671, 9.823], [7.19, 5.533, 9.881], [1.4, 6.918, 10.083], [4.068, 5.338, 9.718], [3.86, 3.095, 8.159], [1.38, 1.75, 6.731], [6.755, 5.609, 5.278], [2.862, 2.528, 13.181], [4.756, 7.754, 9.47], [10.026, 8.776, 5.285], [5.055, 3.831, 6.019], [7.079, 2.52, 12.833], [7.419, 2.794, 15.593], [8.08, 2.36, 7.726], [4.414, 6.651, 10.661], [9.602, 5.498, 12.66], [8.224, 4.845, 12.294], [10.437, 7.407, 7.483], [1.221, 0.669, 12.507], [5.292, 5.45, 5.952], [2.692, 6.386, 6.303], [2.506, 0.595, 9.361], [8.342, 5.941, 8.911], [3.366, 7.369, 11.657], [9.791, 5.539, 9.545], [0.071, 2.704, 6.644], [8.96, 0.892, 5.667], [1.76, 4.297, 9.603], [0.029, 0.699, 13.628], [4.758, 3.861, 11.96], [7.432, 7.877, 15.265], [9.948, 10.167, 6.135], [8.339, 5.241, 7.471], [8.464, 3.611, 5.453], [7.616, 1.5, 9.027], [10.264, 5.248, 14.131], [9.158, 0.185, 12.986], [3.727, 10.461, 12.769], [4.161, 2.634, 6.637], [5.199, 0.071, 7.786], [8.218, 5.172, 5.852], [0.951, 0.298, 6.132], [2.693, 2.35, 5.965], [10.4, 7.28, 5.852], [2.547, 5.174, 7.396], [3.906, 0.121, 8.764], [10.026, 8.641, 10.003], [8.208, 7.57, 8.752], [5.4, 6.366, 7.319], [3.919, 6.022, 5.268], [6.625, 0.3, 8.493], [1.715, 1.569, 8.294], [2.837, 1.475, 10.691], [4.995, 1.237, 6.66], [9.597, 8.398, 8.483], [3.162, 4.442, 8.724], [3.12, 7.67, 7.197], [1.366, 6.71, 5.451], [6.523, 2.398, 14.33], [5.128, 3.319, 14.531], [1.446, 9.787, 23.459], [1.447, 6.289, 23.463], [10.01, 6.268, 19.811], [3.797, 4.675, 19.366], [1.444, 2.786, 23.46], [5.632, 9.746, 13.58], [1.591, 3.689, 15.937], [3.906, 0.908, 19.222], [2.397, 6.452, 19.793], [-0.306, 4.582, 17.782], [5.034, 6.316, 19.758], [2.059, 4.367, 18.559], [3.851, 4.539, 21.45], [5.078, 9.644, 19.797], [9.101, 4.544, 21.449], [2.597, 8.038, 23.035], [2.667, 9.758, 18.816], [-0.134, 7.888, 17.854], [9.104, 8.037, 21.45], [6.983, 8.167, 13.727], [2.594, 1.037, 23.032], [6.372, 1.04, 21.646], [0.997, 6.162, 18.344], [0.011, 9.787, 21.93], [5.262, 6.288, 21.934], [6.315, 9.544, 17.944], [9.13, 8.246, 19.34], [9.098, 1.043, 21.447], [1.126, 4.539, 21.645], [9.137, 9.791, 23.398], [9.135, 2.791, 23.4], [8.026, 2.488, 18.928], [9.139, 6.289, 23.405], [4.706, 4.908, 17.523], [6.534, 9.895, 11.822], [3.59, 8.039, 19.257], [8.995, 4.276, 19.316], [6.376, 4.54, 21.644], [4.754, 2.863, 19.72], [8.083, 10.07, 18.754], [5.36, 0.82, 17.827], [3.847, 1.038, 21.45], [6.698, 6.288, 23.463], [3.888, 9.79, 23.407], [2.679, 1.829, 18.027], [1.169, 3.864, 14.078], [7.843, 1.039, 23.031], [0.462, 10.098, 14.774], [3.888, 6.286, 23.403], [7.847, 8.038, 23.034], [1.131, 8.038, 21.644], [2.594, 4.536, 23.034], [6.695, 2.791, 23.461], [6.378, 8.037, 21.646], [5.258, 2.79, 21.933], [6.697, 9.787, 23.46], [9.388, 1.026, 19.241], [-0.141, 9.789, 19.87], [5.259, 9.788, 21.934], [7.324, 7.737, 18.706], [7.348, 4.889, 18.448], [0.008, 2.789, 21.93], [0.02, 1.067, 17.597], [7.845, 4.539, 23.033], [1.122, 1.038, 21.643], [1.055, 2.867, 17.613], [0.01, 6.29, 21.934], [-0.033, 2.778, 19.773], [6.174, 6.343, 17.86], [3.853, 8.044, 21.452], [3.885, 2.788, 23.402], [9.025, 7.788, 15.353], [1.181, 9.477, 16.909], [6.567, 6.614, 15.91], [7.444, 7.702, 11.371], [0.44, 4.962, 11.77], [9.406, 7.102, 12.479], [1.746, 7.688, 14.681], [4.336, 8.416, 14.398], [5.675, 6.383, 11.628], [6.874, 9.192, 16.099], [7.829, 0.979, 11.688], [3.67, 6.615, 15.544], [6.268, 2.953, 17.432], [2.4, 7.334, 17.408], [6.628, 4.134, 11.295], [-0.104, 8.124, 13.966], [4.884, 8.014, 17.662], [3.086, 4.885, 13.943], [8.723, 0.777, 9.949], [2.785, 8.54, 13.07]]}, "notes_on_the_results": {"known_limit": "Where our DFT code holds a lanthanide's 4f shell in the core, it uses pslibrary's PAW files with an added f projector. That projector was set by agreement with VASP, so a repeat in VASP isn't wholly independent. "}, "run_times": ["melt and quench of 2 cells with the learned potential PET-MAD, 64 runs (164 atoms): 2,202 to 6,378 s each on 4 vCPUs (AMD EPYC, Intel Xeon).", "r²SCAN relaxation in our DFT code, 128 runs (164 atoms): 132 to 704 s each on 16 vCPUs (AMD EPYC, Intel Xeon).", "HSE06 single point in our DFT code, 4 runs (164 atoms): 435 to 778 s each on 16 vCPUs (AMD EPYC)."]}